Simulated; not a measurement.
{"material": "amorphous SiO₂/largely crystalline HfO₂ with an oxide layer of 50% Dy and 50% Ta", "family": "dipole layers between amorphous silica and largely crystalline hafnia", "design": {"dopant": "Ta", "codopant": "Dy", "share": 50}, "added_cations_1e14_per_cm2": {"Dy": 3.63, "Ta": 3.63}, "method": "Learned potentials made this structure. NEP89 quenched the two films, and PET-MAD relaxed them, and then, with every mass set to 25 u, melted the middle of the stack at 5000 K, held it at 3200 K for 4.5 ps, cooled it to 1400 K in 9 ps and then to 100 K, and relaxed it. r²SCAN in our DFT code at 500 eV (PAW, Γ point, dipole correction) then relaxed it for up to 12 steps, towards 0.12 eV/Å. Atoms tagged 0 stayed where the potentials put them, and those tagged 2 moved as one body. The undoped stacks' and crystalline oxides' values were calculated beforehand in our DFT code, with the same PAW files. A threshold shift is the vacuum step of a blank, which is the same stack with a layer of HfO₂, less this stack's. The learned potential is poor for open 4f shells, so it melted Y in place of Dy, and only the DFT relaxation tells the two apart. There Dy is trivalent, with its 4f electrons held in the core, so their levels are left out of the gap.", "check_against_measurements": "This method missed its check: for six elements, differences between mean shifts were 0.32 V off, where 0.25 was allowed and predicting no change gives 0.44. That supports a large change's direction, and not its size. The other quantities are unchecked. Measured with Dy alone, in other stacks: about −0.25 V from a 1 nm cap, of which an unknown share reached the interface (Van Elshocht et al., Journal of Vacuum Science and Technology B 27, 209, 2009).", "limits": "There is no silicon channel, gate metal or fixed charge, and the layer was put at the interface by hand. The potentials have no explicit long-range electrostatics. PET-MAD's energies favour large dipoles more than r²SCAN's do, so it probably exaggerates differences between layers. The slab's free faces can set its gap. The melt's height is fixed by an assumed volume for each oxide, which the added thickness mostly repeats.", "note": "This is one small glass. Its step scatters from glass to glass by 0.6 to 1.2 V, depending on the layer, so only the mean of many is a prediction. A state's shares are as our DFT code divides it among the atoms, and another division would give other shares.", "caution": "Some of these results are doubtful; see the notes after them.", "zero_of_the_shifts": "The blank only adds HfO₂ to HfO₂, which should shift nothing, yet its vacuum step lies 0.26 ± 0.05 V from that of the stack with no layer, for an unknown cause. So the zero of these shifts is unsure by about that much, and those from the blank were mostly more negative than the measured ones. This layer's mean shift is negative from the blank and positive from the stack with no layer, so the calculation doesn't show which way it moves a threshold.", "threshold_shift_of_all_cells_V": {"mean": -0.116, "standard_error": 0.074, "cells": 128, "mean_from_the_stack_with_no_layer": 0.149}, "r2SCAN": {"vacuum_step_hafnia_less_silica_eV": -0.976, "slab_gap_eV": 3.906, "highest_filled_state_shares": {"Si": 0.0, "O": 0.95, "Hf": 0.03, "Ta": 0.02, "Dy": 0.0}, "lowest_empty_state_shares": {"Si": 0.0, "O": 0.35, "Hf": 0.1, "Ta": 0.55, "Dy": 0.0}, "threshold_shift_V": -0.42, "largest_force_left_eV_per_angstrom": 0.081, "dopants": {"Dy": {"effective_coordination_number": 4.49, "oxygen_bond_angstrom": 2.222, "share_of_its_oxygens_on_Si": 0.47, "share_of_its_oxygens_on_Hf": 0.37}, "Ta": {"effective_coordination_number": 5.06, "oxygen_bond_angstrom": 1.943, "share_of_its_oxygens_on_Si": 0.19, "share_of_its_oxygens_on_Hf": 0.57}}, "Si_O_Si_bridges": 42, "oxygens_on_one_Si": 12, "O_O_bonds": 0}, "structure_from_the_learned_potentials": {"cell_angstrom": [10.5, 10.5, 29.0], "elements": "Si O O Si O O O O O O O O O O Si O O O O Si O Si O Si O O O Si O O Si O Si Si O O O O O Si O O Si Si Si Si Si O O O O O O Si Si O O O Si Si Si Si O O O O O O Si Si O O O O Hf O O Hf Hf O O Hf O O O O O Hf Hf O O Hf Hf O O Hf O O O O O Hf O O O Hf Hf Hf O O Hf O O O Hf O O O O O O O O Hf O Hf Hf Hf Hf O O O O O O O O Hf Hf Hf Hf O O O O O O Ta O O Dy Ta O O O Ta Dy O Dy Dy O O O Ta O O O O", "tags": "100111110011010010000000101011011001100100010100000110010011110011111001221221222221111112221121211121212221121212221122112211212111221212221111111111111111111111111111", "positions_angstrom": [[5.144, 5.409, 9.714], [6.033, 1.217, 6.117], [3.886, 8.082, 8.433], [10.341, 3.885, 15.218], [2.493, 1.874, 9.735], [1.53, 5.476, 12.077], [10.482, 0.726, 9.04], [6.545, 4.764, 10.289], [4.447, 2.524, 7.843], [1.002, 2.716, 5.08], [1.226, 4.831, 15.226], [6.886, 2.346, 10.919], [8.086, 0.843, 7.802], [1.51, 8.097, 9.611], [3.244, 1.565, 8.373], [6.092, 9.52, 7.649], [10.387, 2.898, 16.453], [9.304, 9.105, 7.851], [6.905, 5.936, 5.845], [1.547, 9.244, 5.684], [5.449, 5.414, 8.096], [9.769, 4.477, 8.312], [0.288, 3.91, 7.212], [2.596, 6.413, 5.807], [6.781, 0.286, 12.343], [10.462, 9.365, 5.404], [8.399, 10.138, 10.192], [6.982, 0.121, 6.819], [8.93, 1.083, 18.121], [6.661, 3.147, 16.431], [2.14, 1.703, 5.695], [8.771, 3.863, 11.671], [4.803, 8.182, 11.349], [4.805, 9.402, 8.62], [7.857, 9.764, 5.751], [8.633, 3.496, 9.077], [3.164, 8.344, 11.64], [8.753, 5.523, 7.622], [1.642, 5.239, 5.209], [3.712, 3.005, 13.504], [5.622, 3.816, 5.944], [9.032, 7.354, 5.788], [8.516, 5.862, 6.058], [8.261, 10.365, 11.79], [4.952, 2.414, 6.293], [1.024, 1.222, 10.156], [9.152, 8.893, 6.216], [4.192, 6.049, 5.787], [2.104, 0.169, 5.143], [2.278, 7.878, 5.102], [9.487, 4.816, 5.197], [2.799, 3.028, 12.171], [1.501, 10.426, 11.07], [5.515, 5.344, 6.46], [2.284, 7.912, 8.184], [5.176, 9.367, 10.224], [2.138, 6.531, 7.362], [2.01, 1.713, 7.331], [9.073, 10.452, 8.751], [1.675, 8.743, 11.099], [9.04, 2.686, 12.744], [7.716, 3.674, 10.403], [3.814, 0.082, 8.211], [1.738, 9.137, 7.287], [0.341, 4.847, 9.476], [10.467, 7.48, 14.778], [5.124, 6.819, 10.531], [3.709, 4.707, 9.97], [6.497, 1.884, 12.436], [0.465, 4.179, 5.622], [3.65, 2.209, 5.345], [5.388, 8.215, 12.848], [7.291, 10.108, 23.854], [2.043, 3.097, 23.871], [10.072, 6.812, 18.382], [2.044, 10.102, 23.859], [4.487, 6.594, 23.92], [2.323, 8.398, 19.766], [5.916, 3.097, 22.38], [9.731, 3.101, 23.917], [7.291, 3.104, 23.847], [0.671, 10.102, 22.387], [9.733, 6.604, 23.911], [3.168, 5.68, 17.753], [6.197, 6.56, 20.287], [0.92, 6.706, 20.179], [0.903, 1.212, 18.474], [5.112, 2.952, 18.08], [7.481, 4.735, 19.781], [2.043, 6.604, 23.87], [4.487, 3.092, 23.915], [0.673, 3.104, 22.396], [2.157, 4.969, 19.688], [8.73, 6.355, 17.011], [10.056, 4.852, 22.102], [4.944, 10.016, 18.375], [2.08, 8.35, 21.907], [0.876, 9.99, 20.315], [6.2, 10.061, 20.164], [8.804, 2.979, 20.115], [7.328, 8.352, 21.902], [1.867, 4.238, 10.709], [10.054, 8.353, 22.096], [3.41, 10.145, 19.96], [2.083, 4.854, 21.914], [8.586, 8.352, 23.484], [3.335, 1.345, 23.493], [7.6, 1.347, 19.833], [3.704, 8.363, 18.184], [7.329, 4.86, 21.898], [2.509, 1.505, 19.7], [4.486, 10.094, 23.918], [6.016, 4.98, 18.24], [9.732, 10.102, 23.91], [8.582, 1.352, 23.481], [7.326, 1.353, 21.896], [6.191, 8.201, 18.334], [8.436, 4.147, 18.069], [10.055, 1.355, 22.097], [4.8, 1.345, 22.096], [0.732, 10.243, 14.253], [6.196, 3.05, 20.116], [4.805, 4.848, 22.105], [3.335, 8.344, 23.493], [8.605, 9.895, 15.353], [4.838, 6.679, 18.672], [8.583, 4.852, 23.485], [7.534, 8.319, 19.803], [5.917, 10.098, 22.385], [1.042, 3.154, 20.18], [6.349, 1.228, 18.212], [8.682, 6.504, 19.797], [2.079, 1.357, 21.908], [4.803, 8.346, 22.102], [3.419, 6.836, 15.205], [7.293, 6.603, 23.864], [5.124, 2.326, 13.051], [0.674, 6.603, 22.393], [5.922, 6.598, 22.39], [3.338, 4.845, 23.498], [10.16, 3.022, 18.5], [3.939, 3.566, 16.593], [3.497, 3.393, 19.465], [5.611, 9.93, 16.314], [9.296, 1.118, 12.227], [3.863, 1.28, 18.153], [0.593, 2.442, 11.091], [3.077, 5.034, 15.878], [2.905, 1.98, 14.44], [8.799, 10.156, 20.231], [5.359, 8.031, 15.015], [9.816, 9.092, 14.188], [8.89, 4.6, 15.083], [10.306, 2.986, 13.766], [8.937, 8.661, 18.311], [7.534, 4.97, 16.415], [1.391, 1.418, 13.112], [0.574, 4.926, 18.333], [7.322, 0.928, 16.247], [1.694, 6.852, 13.585], [7.618, 2.456, 13.531], [0.711, 8.28, 12.269], [0.856, 8.557, 18.261], [10.155, 10.116, 18.833], [3.466, 6.61, 20.123], [6.263, 6.194, 15.758], [8.708, 9.069, 12.6], [3.858, 4.491, 14.155]]}, "structure_after_r2SCAN": {"cell_angstrom": [10.5, 10.5, 29.0], "elements": "Si O O Si O O O O O O O O O O Si O O O O Si O Si O Si O O O Si O O Si O Si Si O O O O O Si O O Si Si Si Si Si O O O O O O Si Si O O O Si Si Si Si O O O O O O Si Si O O O O Hf O O Hf Hf O O Hf O O O O O Hf Hf O O Hf Hf O O Hf O O O O O Hf O O O Hf Hf Hf O O Hf O O O Hf O O O O O O O O Hf O Hf Hf Hf Hf O O O O O O O O Hf Hf Hf Hf O O O O O O Ta O O Dy Ta O O O Ta Dy O Dy Dy O O O Ta O O O O", "tags": "100111110011010010000000101011011001100100010100000110010011110011111001221221222221111112221121211121212221121212221122112211212111221212221111111111111111111111111111", "positions_angstrom": [[5.171, 5.374, 9.704], [6.033, 1.217, 6.117], [3.886, 8.082, 8.433], [10.557, 3.884, 14.898], [2.418, 1.886, 9.707], [1.585, 5.385, 12.037], [10.423, 0.71, 9.1], [6.542, 4.666, 10.274], [4.447, 2.524, 7.843], [1.002, 2.716, 5.08], [1.431, 4.842, 14.925], [7.006, 2.217, 10.786], [8.086, 0.843, 7.802], [1.492, 8.055, 9.588], [3.244, 1.565, 8.373], [6.092, 9.52, 7.649], [10.684, 2.846, 16.08], [9.304, 9.105, 7.851], [6.905, 5.936, 5.845], [1.547, 9.244, 5.684], [5.449, 5.414, 8.096], [9.769, 4.477, 8.312], [0.288, 3.91, 7.212], [2.596, 6.413, 5.807], [6.867, 0.206, 12.312], [10.462, 9.365, 5.404], [8.344, 9.969, 10.148], [6.982, 0.121, 6.819], [9.338, 1.109, 17.745], [6.904, 3.194, 16.035], [2.14, 1.703, 5.695], [8.863, 3.766, 11.507], [4.81, 8.149, 11.302], [4.805, 9.402, 8.62], [7.857, 9.764, 5.751], [8.624, 3.452, 8.96], [3.155, 8.244, 11.614], [8.753, 5.523, 7.622], [1.642, 5.239, 5.209], [3.936, 3.013, 13.328], [5.622, 3.816, 5.944], [9.032, 7.354, 5.788], [8.516, 5.862, 6.058], [8.307, 10.165, 11.758], [4.952, 2.414, 6.293], [0.997, 1.172, 10.186], [9.152, 8.893, 6.216], [4.192, 6.049, 5.787], [2.104, 0.169, 5.143], [2.278, 7.878, 5.102], [9.487, 4.816, 5.197], [2.97, 2.922, 12.028], [1.584, 10.375, 11.021], [5.515, 5.344, 6.46], [2.284, 7.912, 8.184], [5.152, 9.366, 10.219], [2.138, 6.531, 7.362], [2.01, 1.713, 7.331], [9.035, 10.421, 8.759], [1.686, 8.705, 11.055], [9.362, 2.513, 12.419], [7.747, 3.603, 10.309], [3.814, 0.082, 8.211], [1.738, 9.137, 7.287], [0.34, 4.802, 9.485], [10.678, 7.451, 14.752], [5.167, 6.79, 10.504], [3.723, 4.699, 9.935], [6.712, 1.822, 12.342], [0.465, 4.179, 5.622], [3.65, 2.209, 5.345], [5.428, 8.237, 12.764], [7.728, 10.118, 23.419], [2.48, 3.107, 23.437], [10.478, 6.819, 17.94], [2.48, 10.112, 23.425], [4.923, 6.604, 23.486], [2.745, 8.398, 19.309], [6.352, 3.107, 21.945], [10.167, 3.111, 23.483], [7.727, 3.115, 23.413], [1.107, 10.113, 21.953], [10.169, 6.614, 23.477], [3.524, 5.702, 17.452], [6.638, 6.589, 19.852], [1.341, 6.721, 19.72], [1.314, 1.232, 18.051], [5.498, 2.957, 17.714], [7.921, 4.746, 19.373], [2.48, 6.614, 23.435], [4.923, 3.102, 23.481], [1.109, 3.114, 21.962], [2.57, 4.982, 19.273], [8.952, 6.34, 16.733], [10.492, 4.862, 21.667], [5.36, 10.053, 17.993], [2.516, 8.36, 21.473], [1.314, 10.009, 19.869], [6.642, 10.089, 19.745], [9.226, 3.009, 19.736], [7.764, 8.362, 21.468], [1.914, 4.182, 10.665], [10.491, 8.363, 21.661], [3.836, 10.133, 19.526], [2.519, 4.865, 21.48], [9.022, 8.362, 23.05], [3.772, 1.355, 23.058], [8.018, 1.365, 19.407], [4.133, 8.376, 17.693], [7.766, 4.87, 21.464], [2.902, 1.51, 19.29], [4.923, 10.105, 23.483], [6.408, 4.976, 17.883], [10.169, 10.112, 23.476], [9.019, 1.362, 23.047], [7.763, 1.363, 21.461], [6.606, 8.243, 17.924], [8.76, 4.06, 17.641], [10.491, 1.366, 21.663], [5.236, 1.356, 21.662], [1.193, 9.984, 14.017], [6.619, 3.049, 19.699], [5.241, 4.858, 21.67], [3.772, 8.354, 23.059], [9.098, 10.034, 15.147], [5.269, 6.701, 18.256], [9.019, 4.862, 23.05], [7.963, 8.32, 19.378], [6.354, 10.108, 21.951], [1.453, 3.166, 19.759], [6.754, 1.246, 17.794], [9.132, 6.499, 19.393], [2.516, 1.367, 21.473], [5.24, 8.356, 21.668], [3.565, 6.84, 14.991], [7.729, 6.614, 23.429], [5.386, 2.395, 12.95], [1.11, 6.613, 21.958], [6.358, 6.608, 21.956], [3.775, 4.856, 23.063], [10.545, 3.015, 18.11], [4.2, 3.581, 16.306], [3.903, 3.397, 19.11], [5.965, 10.022, 15.927], [9.452, 0.855, 12.073], [4.259, 1.3, 17.764], [0.56, 2.378, 11.173], [3.292, 5.013, 15.613], [3.205, 2.004, 14.345], [9.238, 10.163, 19.817], [5.467, 8.088, 14.896], [10.115, 9.012, 13.983], [9.13, 4.625, 14.758], [10.532, 2.9, 13.531], [9.358, 8.653, 17.906], [7.766, 5.008, 16.094], [1.654, 1.345, 13.149], [0.959, 4.918, 17.889], [7.639, 1.017, 15.786], [1.877, 6.838, 13.467], [7.945, 2.306, 13.343], [0.673, 8.195, 12.161], [1.273, 8.568, 17.817], [10.564, 10.129, 18.406], [3.908, 6.656, 19.717], [6.406, 6.249, 15.583], [8.709, 8.88, 12.598], [4.044, 4.544, 13.864]]}, "notes_on_the_results": {"known_limit": "Where our DFT code holds a lanthanide's 4f shell in the core, it uses pslibrary's PAW files with an added f projector. That projector was set by agreement with VASP, so a repeat in VASP isn't wholly independent. "}, "run_times": ["melt and quench of 2 cells with the learned potential PET-MAD, 64 runs (168 atoms): 2,017 to 6,355 s each on 4 vCPUs (AMD EPYC, Intel Xeon).", "r²SCAN relaxation in our DFT code, 128 runs (168 atoms): 111 to 1,017 s each on 16 vCPUs (AMD EPYC, Intel Xeon).", "HSE06 single point in our DFT code, 4 runs (168 atoms): 610 to 1,222 s each on 16 vCPUs (AMD EPYC, Intel Xeon)."]}